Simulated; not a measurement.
{"formula": "Na2MnP5O15", "space_group": "P2_1/m", "property": "band gap and magnetic moments under pressure", "method": {"name": "r²SCAN+U (U = 1.7 eV on Mn), from cells of slightly less and more volume with the shape and atoms relaxed, at 0 K", "program": "dft", "known_error": "In our tests of r²SCAN on nine mostly stiff crystals without moments, the gap's dE/d ln V was on average 1.0 eV from the measured one and its dE/dP 7 meV per GPa, though a soft crystal's error per GPa can be many times that, and those tests say nothing of a magnet's slopes."}, "notes": ["The remaining notes are on the crystal's structure and ground state.", "In our tests on oxides, the gap in r²SCAN with a U missed measured ones by 0.5 eV on average, and was about as often too wide as too narrow.", "r²SCAN+U can choose the wrong magnetic order, or give one to a crystal that really has none."], "caution": "Some of these results are doubtful; see the notes after them.", "values": {"gap_slope_with_pressure_meV_per_GPa": null, "gap_slope_with_log_volume_eV": null, "least_direct_gap_slope_with_log_volume_eV": null, "log_moment_slope_with_log_volume": 0.04, "hydrostatic_bulk_modulus_GPa": 35.3}, "structure": {"cell": {"a": 5.205, "b": 13.519, "c": 8.769, "beta": 103.49}, "sites": [["Na", "4f", 0.4241, 0.1097, 0.3713], ["Mn", "2a", 0, 0, 0], ["P", "2e", 0.9553, 0.25, 0.4937], ["P", "4f", 0.1504, 0.0777, 0.6895], ["P", "4f", 0.4809, 0.6401, 0.0129], ["O", "2e", 0.215, 0.25, 0.4523], ["O", "2e", 0.4925, 0.25, 0.0418], ["O", "2e", 0.7039, 0.25, 0.3737], ["O", "4f", 0.0101, 0.0112, 0.7832], ["O", "4f", 0.0604, 0.6582, 0.388], ["O", "4f", 0.1936, 0.6225, 0.0087], ["O", "4f", 0.2843, 0.0296, 0.5787], ["O", "4f", 0.3604, 0.1442, 0.8103], ["O", "4f", 0.3844, 0.0762, 0.0834]], "relaxed_in": "r²SCAN+U (U = 1.7 eV on Mn)", "starting_structure": "a measured one from the Crystallography Open Database"}, "ground_state": {"method": "r²SCAN+U", "program": "dft", "energy_above_hull_meV_per_atom": 0, "band_gap_eV": 2.05, "magnetic_order": "antiferromagnetic"}, "notes_on_the_results": {"notes": ["With 2% less and more volume (steps of 0.02 in ln V), and the shape and atoms relaxed, in the same magnetic order, the pressure changes by +0.76 and −0.65 GPa, which is a bulk modulus of 35.3 GPa. Each 1% of volume changes a by 0.43%, b by 0.22% and c by 0.27%, and the angles too.", "The r²SCAN+U gap changes by −12 meV when squeezed and by −26 meV when stretched. Those make no single slope. The squeezed side alone gives a dE/d ln V of 0.61 eV and the stretched side −1.32, and neither counts as a result.", "The least direct gap changes by −12 meV when squeezed and by −26 meV when stretched. Those make no single slope. The squeezed side alone gives a dE/d ln V of 0.61 eV and the stretched side −1.32, and neither counts as a result.", "The integral of the spin density's size, which is 0.18 μB per atom, changes by −0.09% when squeezed and by +0.08% when stretched, so d ln m/d ln V is 0.04."]}, "run_times": {"this_property": ["r²SCAN+U relaxation in a fixed cell, 9 runs (92 atoms, 40 k-points, spin-polarised): from 2.1 min (4 steps) to 5.8 min (8 steps) on 16 vCPUs (AMD EPYC), summing to 30 min.", "r²SCAN+U single point with band energies, 3 runs (92 atoms, 40 k-points, bands at 27 k-points, spin-polarised): 1.7 to 2.2 min each on 16 vCPUs (AMD EPYC), summing to 6.0 min.", "Together these used 9.6 vCPU-hours."]}}